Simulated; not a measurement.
{"material": "amorphous In₅₁Sn₂₄Si₁₄Ga₁₁ oxide", "family": "amorphous oxide semiconductors", "design": {"base": "In", "second": "Ga", "second_percent": 11, "third": "Sn", "third_percent": 24, "fourth": "Si", "fourth_percent": 14}, "nominal_atomic_percent": {"Ga": 4.09, "In": 18.96, "O": 62.83, "Si": 5.2, "Sn": 8.92}, "method": "One cell of this glass, which learned potentials quenched from the melt and DFT then relaxed. One cell's values scatter about the glass's. Springs kept the hot anions from pairing. So fast a quench leaves more disorder than a real glass has, and the composition may really crystallise or unmix. VASP then calculated the cells in r²SCAN+rVV10 at one k-point, without spin. A cell counts as relaxed if no force is over 0.15 eV/Å. A learned potential proposes how the ions follow a strain or a field, and directions in which it slides are pinned. That can leave one cell's modulus a fifth too high. The moduli are Voigt's averages, an upper bound. Neighbours are counted within 1.32 times the cation's usual distance to its three nearest anions, and their means are over the cations. The mean bond length averages each kind of bond's median. The formation energy is from the elements' crystals and molecules, whose runs had their own cutoff and k-meshes, with no correction. The electrons' responses are plain r²SCAN's. The spectrum is of independent electrons on a finer mesh, with the empty bands raised by HSE06's shift. Tauc's line is fitted where α is 30,000 to 200,000 per cm, and no gap is given where it ends well below the cells' lowest transitions. The index is at 633 nm, from ε∞ in a finite field, with that spectrum's dispersion.", "check_against_measurements": {"summary": "Against measurements on dense films and bulk glasses of oxides and oxynitrides, this method's mean error, and its root-mean-square error in a change, were: density 1% low and 5% (45 cases); Young's modulus 18% low and 21% (29 cases); index 1% high and 3% (34 cases); dielectric constant κ 3% low and 37% (76 cases); Tauc gap 13% low and 23% (31 cases, and 1 with no value). Over amorphous materials of all sorts, they were 1% high and 2% for 50 bond lengths, and 1% high and 13% for 53 coordination numbers. No formation energy or thermal conductivity was compared.", "properties": {"density": {"bar": "met", "least_change_taken_as_resolved": "12%"}, "Young's modulus": {"bar": "missed, with an error in a change of 21% (23% among films), against a bar of 11% and 64% for predicting no change", "least_change_taken_as_resolved": "26%"}, "refractive index": {"bar": "missed, with an error in a change of 4.1% among films, against a bar of 3.5% and 19% for predicting no change", "least_change_taken_as_resolved": "7%"}, "dielectric constant κ": {"bar": "missed, with an error in a change of 37% (45% among films), against a bar of 15% and 90% for predicting no change", "least_change_taken_as_resolved": "57%"}, "mean bond length": {"bar": "missed, with an error in a change of 2.7% among films, against a bar of 2% and 22% for predicting no change", "least_change_taken_as_resolved": "4%"}, "mean coordination number": {"bar": "missed, with an error in a change of 13% (15% among films), against a bar of 10% and 69% for predicting no change", "least_change_taken_as_resolved": "17%"}}}, "atoms_in_the_cell": {"Ga": 4, "In": 18, "O": 61, "Si": 5, "Sn": 9}, "density_g_per_cm3": 6.01, "youngs_modulus_gpa": 93.766, "mean_coordination": 5.333, "mean_bond_length_angstrom": 2.049, "formation_energy_ev_per_atom": -1.968, "bulk_modulus_gpa": 105.029, "shear_modulus_gpa": 34.697, "failures": [], "structure_from_the_learned_potential": {"cubic_cell_side_angstrom": 10.806, "positions_angstrom": {"Ga": [[5.832, 0.479, 2.124], [1.559, 10.781, 2.847], [5.085, 9.263, 4.625], [8.29, 3.289, 3.734]], "In": [[4.087, 6.268, 5.819], [10.053, 6.025, 10.161], [3.511, 6.396, 8.983], [10.084, 0.693, 5.596], [4.493, 8.082, 0.996], [8.03, 1.614, 10.731], [0.777, 2.498, 8.76], [5.453, 2.156, 9.134], [7.977, 6.834, 7.167], [3.539, 2.898, 3.283], [6.261, 3.642, 1.599], [1.496, 5.742, 1.646], [2.684, 0.34, 6.008], [6.074, 1.344, 5.265], [10.679, 0.039, 10.69], [8.034, 8.535, 0.922], [4.415, 9.386, 8.009], [10.532, 3.029, 1.523]], "O": [[0.255, 4.51, 8.874], [8.023, 6.853, 10.483], [1.159, 0.559, 4.622], [6.295, 7.826, 1.979], [2.91, 5.348, 10.659], [4.48, 7.467, 7.487], [1.029, 8.829, 3.364], [10.132, 10.02, 7.18], [2.558, 7.241, 4.927], [8.351, 2.751, 1.814], [1.835, 9.826, 0.923], [10.106, 3.727, 3.754], [3.825, 1.769, 5.0], [2.969, 7.27, 2.26], [8.319, 7.045, 5.125], [0.764, 7.261, 0.394], [5.532, 7.45, 4.67], [10.044, 2.048, 10.417], [2.244, 2.095, 7.236], [8.558, 10.503, 9.804], [8.772, 1.422, 4.095], [7.338, 3.156, 5.372], [9.056, 4.885, 6.851], [6.193, 10.488, 3.859], [6.012, 1.787, 0.383], [6.792, 5.713, 8.364], [3.644, 4.93, 7.503], [0.339, 6.165, 3.59], [5.696, 2.128, 3.058], [3.442, 9.456, 3.737], [4.471, 0.194, 9.265], [7.528, 10.697, 1.524], [9.808, 9.536, 1.276], [9.455, 9.72, 4.382], [10.126, 2.131, 7.166], [0.008, 7.436, 6.021], [1.595, 0.888, 9.837], [7.802, 0.839, 6.62], [7.146, 4.818, 3.154], [4.676, 10.205, 1.105], [1.011, 4.551, 5.725], [5.342, 6.994, 10.196], [1.61, 6.812, 8.034], [4.781, 10.308, 6.15], [4.13, 4.389, 4.867], [4.123, 3.933, 1.586], [3.661, 2.669, 10.076], [0.565, 9.148, 9.554], [1.642, 3.312, 0.677], [2.314, 9.608, 7.286], [7.515, 2.533, 8.868], [2.853, 1.162, 2.097], [0.035, 0.933, 2.097], [9.825, 7.065, 8.326], [6.49, 4.619, 10.659], [8.788, 7.486, 2.646], [10.367, 5.037, 1.086], [7.072, 8.71, 7.662], [3.071, 8.276, 10.135], [5.323, 2.382, 7.107], [1.767, 4.154, 3.181]], "Si": [[6.652, 6.036, 9.936], [3.109, 3.8, 0.302], [1.567, 8.557, 10.7], [0.571, 4.652, 4.176], [2.5, 8.117, 3.617]], "Sn": [[0.159, 5.605, 7.182], [7.108, 6.769, 3.537], [9.114, 0.006, 2.75], [10.092, 7.81, 4.173], [0.662, 8.544, 7.609], [8.263, 10.204, 7.886], [3.254, 0.562, 0.121], [8.312, 3.018, 7.119], [3.653, 3.274, 6.468]]}}, "structure_relaxed_by_dft": {"cubic_cell_side_angstrom": 10.777, "positions_angstrom": {"Ga": [[5.812, 0.476, 2.121], [1.575, 10.739, 2.828], [5.078, 9.238, 4.616], [8.264, 3.281, 3.728]], "In": [[4.096, 6.237, 5.801], [10.025, 6.01, 10.139], [3.502, 6.391, 8.948], [10.052, 0.701, 5.585], [4.478, 8.05, 0.989], [7.999, 1.588, 10.705], [0.776, 2.495, 8.752], [5.444, 2.193, 9.104], [7.949, 6.822, 7.139], [3.538, 2.888, 3.276], [6.247, 3.628, 1.595], [1.49, 5.722, 1.65], [2.675, 0.319, 5.99], [6.056, 1.346, 5.256], [10.653, 0.038, 10.664], [8.017, 8.517, 0.889], [4.48, 9.358, 7.993], [10.507, 3.016, 1.52]], "O": [[0.235, 4.5, 8.858], [7.994, 6.799, 10.457], [1.149, 0.54, 4.606], [6.282, 7.816, 1.959], [2.914, 5.36, 10.639], [4.481, 7.445, 7.448], [1.021, 8.791, 3.354], [10.089, 9.994, 7.167], [2.562, 7.233, 4.944], [8.325, 2.751, 1.801], [1.83, 9.802, 0.938], [10.086, 3.695, 3.779], [3.802, 1.749, 4.987], [2.968, 7.235, 2.271], [8.287, 7.045, 5.104], [0.762, 7.238, 0.4], [5.519, 7.422, 4.643], [10.012, 2.041, 10.376], [2.217, 2.073, 7.221], [8.512, 10.448, 9.783], [8.718, 1.413, 4.09], [7.306, 3.173, 5.37], [9.045, 4.884, 6.805], [6.2, 10.454, 3.846], [5.976, 1.78, 0.388], [6.782, 5.666, 8.316], [3.635, 4.902, 7.5], [0.345, 6.136, 3.588], [5.683, 2.127, 3.067], [3.423, 9.447, 3.727], [4.497, 0.206, 9.238], [7.514, 10.674, 1.51], [9.794, 9.499, 1.275], [9.423, 9.692, 4.377], [10.1, 2.143, 7.145], [0.006, 7.422, 6.005], [1.601, 0.882, 9.818], [7.763, 0.838, 6.615], [7.124, 4.813, 3.137], [4.663, 10.163, 1.1], [1.053, 4.539, 5.728], [5.341, 6.999, 10.14], [1.602, 6.793, 8.031], [4.785, 10.29, 6.135], [4.111, 4.373, 4.844], [4.116, 3.93, 1.581], [3.648, 2.676, 10.031], [0.563, 9.129, 9.532], [1.63, 3.319, 0.656], [2.329, 9.573, 7.285], [7.507, 2.548, 8.861], [2.867, 1.169, 2.082], [0.036, 0.939, 2.091], [9.782, 7.07, 8.313], [6.395, 4.588, 10.603], [8.775, 7.465, 2.619], [10.325, 5.019, 1.095], [6.999, 8.692, 7.655], [3.067, 8.261, 10.111], [5.298, 2.392, 7.082], [1.765, 4.117, 3.173]], "Si": [[6.624, 6.004, 9.888], [3.107, 3.805, 0.294], [1.563, 8.538, 10.68], [0.582, 4.623, 4.181], [2.494, 8.091, 3.621]], "Sn": [[0.162, 5.598, 7.165], [7.094, 6.761, 3.508], [9.092, 0.003, 2.746], [10.068, 7.791, 4.155], [0.666, 8.528, 7.588], [8.22, 10.168, 7.865], [3.268, 0.569, 0.112], [8.289, 3.031, 7.107], [3.613, 3.259, 6.445]]}}, "run_times": ["melt and quench on the learned potential PET-MAD-S 1.6 (with VASP's single points, to correct its pressure), 6 runs (97 to 102 atoms): 3,008 to 4,513 s each on 16 vCPUs (AMD EPYC, Intel Xeon).", "r²SCAN+rVV10 relaxation in VASP, 6 runs (97 to 102 atoms): 1,800 to 6,717 s each on 16 vCPUs (AMD EPYC, Intel Xeon).", "r²SCAN response to a field in VASP, 4 runs (97 to 102 atoms): 1,158 to 2,546 s each on 16 vCPUs (AMD EPYC, Intel Xeon).", "r²SCAN+rVV10 force constants in VASP, 4 runs (97 to 102 atoms): 1,155 to 2,701 s each on 16 vCPUs (AMD EPYC, Intel Xeon).", "r²SCAN+rVV10 elastic constants in VASP, 6 runs (97 to 102 atoms): 2,497 to 4,366 s each on 16 vCPUs (AMD EPYC, Intel Xeon).", "HSE06 levels in VASP, 4 runs (97 to 102 atoms): 277 to 348 s each on 16 vCPUs (AMD EPYC, Intel Xeon).", "r²SCAN optical spectrum in VASP, 4 runs (97 to 102 atoms): 1,439 to 2,648 s each on 16 vCPUs (AMD EPYC, Intel Xeon)."]}